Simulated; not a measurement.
{"formula": "NaSrB12", "space_group": "Fm-3m", "property": "plasma frequency and Fermi velocity", "method": {"name": "r²SCAN", "program": "The DFT code and BoltzTraP2 26.3.1", "known_error": "In our tests on 28 metals, its plasma frequencies missed the measured ones by 13% in the median and were mostly too high, most of all in the magnets Fe and FeSn, at 1.7 and 2.6 times the measured."}, "notes": ["BoltzTraP2 interpolated the bands from 56 irreducible k-points. The sums over the Fermi surface are at 300 K, without spin–orbit coupling. The plasma frequency is Drude's, unscreened. All electrons are taken to have one mean free path λ, which isn't calculated. Correlations that make electrons heavier are left out."], "structure": {"cell": {"a": 8.336}, "sites": [["Na", "4a", 0, 0, 0], ["Sr", "4b", 0.5, 0.5, 0.5], ["B", "48g", 0.1001, 0.25, 0.25]], "relaxed_in": "r²SCAN", "starting_structure": "a calculated one from the Alexandria database"}, "values": {"plasma_frequency_eV": 3.89, "rms_fermi_velocity_1e5_m_per_s": 7.43, "resistivity_times_mean_free_path_1e-16_ohm_m2": 24.3}, "ground_state": {"method": "r²SCAN", "program": "dft", "energy_above_hull_meV_per_atom": 6, "magnetic_order": "none"}, "notes_on_the_results": {"notes": ["On their own k-mesh, these sums have 0.11 states per eV and atom at the Fermi level.", "The remaining notes are on the crystal's structure and ground state.", "The ground state's Fermi level lies about 0.9 eV below a gap of about 0.5 eV, with 1 hole between them for every 14 atoms."]}, "run_times": {"this_property": ["r²SCAN single point with band energies, 2 runs (14 atoms, 7×7×7 k-mesh): 4 s (bands at 56 k-points) and 5 s (bands at 29 k-points) on 4 vCPUs (AMD EPYC).", "r²SCAN single point with band energies (14 atoms, 7×7×7 k-mesh, bands at 320 k-points): 11 s on 16 vCPUs (Intel Xeon).", "BoltzTraP2, band interpolation and Boltzmann transport, 2 runs (14 atoms, 6 bands): 8 s (56 irreducible k-points) and 10 s (29 irreducible k-points) on 4 vCPUs (AMD EPYC).", "Together these used 4.7 vCPU-minutes."]}}